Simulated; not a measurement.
{"formula": "RbH5P2O8", "space_group": "C2/c", "property": "relaxed structure and formation energy", "method": {"name": "r²SCAN", "program": "dft", "known_error": "On oxides and halides in our tests, it missed measured formation enthalpies by 0.07 eV per atom and volumes by 1% on average. Its competing phases and elements may have used one too. Put on one zero, their energies agreed within 0.13 meV per atom in nine of ten, but about one magnetic run in fifty ended in another state."}, "notes": ["A learned potential took the relaxation's first steps, and DFT finished it. No distortion of lower symmetry was looked for, except any that an order of spins or orbitals brings, so the crystal may be unstable against one.", "The hull is built from a list of measured and predicted phases of these elements, in the same method. Most of those were relaxed by a learned potential and then loosely by DFT, which in a few left the potential's cell as it was.", "The formation energy leaves out zero-point energy, which matters with so much hydrogen.", "A label such as H1 counts that element's sites, in the structure's order.", "The formation energy is relative to bcc Rb, H₂ molecules, black P (measured enthalpies usually start from red P or else from white P, which lies higher) and O₂ molecules.", "Our list of phases has no other structure of this formula, so none was compared.", "The gap in r²SCAN is typically 20 to 30% too narrow, by our tests."], "values": {"formation_energy_eV_per_atom": -1.796, "energy_above_hull_meV_per_atom": 0, "cohesive_energy_eV_per_atom": 4.42, "band_gap_eV": 6.48, "gap_is_direct": false, "least_direct_gap_eV": 6.49, "density_g_per_cm3": 2.49, "volume_Å3_per_atom": 11.68, "magnetic_order": "none", "dimensions_of_bonding": 3, "is_polar": false, "nearest_neighbours_Å": {"H–O": 1.0, "P–O": 1.51, "Rb–O": 2.9}, "neighbours": {"Rb": "10 O at 2.90 to 3.59 Å [2 more O at 3.87 Å]", "H1": "2 O at 1.20 Å (177° apart)", "H2 and H3": "1 O at 1.00 to 1.02 Å, facing 1 O at 1.53 to 1.61 Å (O–H···O 172 to 177°)", "P": "4 O (1 at 1.51, 1 at 1.53 and 2 at 1.57 Å)", "O1": "1 H at 1.20 Å, 1 P at 1.53 Å and 1 Rb at 2.90 Å", "O2": "1 H at 1.00 Å, 1 P at 1.57 Å and 1 Rb at 3.59 Å", "O3": "1 H at 1.02 Å, 1 P at 1.57 Å and 2 Rb at 2.99 and 3.34 Å", "O4": "1 P at 1.51 Å and 1 Rb at 3.26 Å"}, "shortest_distances_of_other_pairs_Å": {"Rb–P": 3.9}, "lowest_mixture_of_other_formulas": [{"formula": "Rb3(H3PO4)2(HPO4)(H2PO4)", "space_group": "Cc", "share_of_atoms": 0.667, "formation_energy_eV_per_atom": -1.876, "structure_is_from": "the Materials Project"}, {"formula": "H3PO4", "space_group": "P2_1/c", "share_of_atoms": 0.333, "formation_energy_eV_per_atom": -1.61, "structure_is_from": "the Materials Project"}], "energy_above_that_mixture_meV_per_atom": -9}, "structure": {"cell": {"a": 10.263, "b": 7.778, "c": 9.578, "beta": 102.03}, "sites": [["Rb", "4a", 0, 0, 0], ["H", "4e", 0, 0.304, 0.25], ["H", "8f", 0.1574, 0.4599, 0.4804], ["H", "8f", 0.181, 0.2619, 0.8209], ["P", "8f", 0.1822, 0.4469, 0.1981], ["O", "8f", 0.0819, 0.2994, 0.1777], ["O", "8f", 0.1497, 0.4153, 0.5766], ["O", "8f", 0.179, 0.1311, 0.8136], ["O", "8f", 0.1897, 0.4573, 0.8368]], "relaxed_in": "r²SCAN", "before_relaxation": {"source": "a calculated one from the Materials Project", "space_group": "C2/c", "cell": {"a": 10.54, "b": 7.767, "c": 9.664, "beta": 100.65}, "sites": [["Rb", "4a", 0, 0, 0], ["H", "4e", 0, 0.3078, 0.25], ["H", "8f", 0.1594, 0.4513, 0.487], ["H", "8f", 0.1829, 0.26, 0.8272], ["P", "8f", 0.1816, 0.4499, 0.2008], ["O", "8f", 0.0826, 0.3014, 0.179], ["O", "8f", 0.1496, 0.4071, 0.5829], ["O", "8f", 0.1832, 0.1273, 0.8186], ["O", "8f", 0.1886, 0.4579, 0.8411]]}}, "notes_on_the_results": {"notes": ["The relaxed crystal is itself among the listed phases, one from the Materials Project, and the Materials Project or the COD lists a sample in its space group.", "No moments survive from a start with parallel spins.", "The band gap is indirect, from a point near k = (0.92, 0, −0.28) to Γ. The least direct gap lies at Γ. Here k is in the reciprocal axes of the conventional cell."]}, "run_times": {"relaxation_and_ground_state": ["The learned potential PET-MAD, first guess at the structure, which DFT may not use (32 atoms): 14 s on 4 vCPUs (AMD EPYC).", "r²SCAN single point, 2 runs (32 atoms): 11 s (30 k-points, spin-polarised) and 12 s (108 k-points) on 16 vCPUs (AMD EPYC).", "r²SCAN relaxation (32 atoms, 30 k-points, 9 steps): 13 s on 16 vCPUs (AMD EPYC).", "r²SCAN single point with band energies, 2 runs (32 atoms, 30 k-points): 12 s (bands at 15 k-points) and 15 s (bands at 78 k-points) on 16 vCPUs (AMD EPYC).", "Together these used 18 vCPU-minutes."]}}